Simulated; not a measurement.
{"formula": "ScSi", "space_group": "Cmcm", "property": "surface energy and work function", "of": {"face": "(0 1 0)", "termination": "Sc, with Si at 0.58 Å beneath it as cut"}, "method": {"name": "r²SCAN on a slab", "program": "dft", "known_error": "In our r²SCAN tests, work functions were 0.2 eV too low on average and up to 0.7 (37 faces of 16 crystals), and five elements' mean surface energies within 21% of measurement; compounds' are untested."}, "notes": ["The surface stress is rough: in our test on one face of a metal, it went from 0.8 to 1.9 N/m with the mesh and the thickness.", "The cut breaks 27.3 Sc–Sc (3.49 Å) and 13.7 Sc–Si (2.77 Å) bonds per nm², for the two new faces together.", "The slab is bare and stoichiometric. A learned potential (PET-OMat) chose its cut and starting positions, from which r²SCAN relaxed it. A reconstruction may have been missed, and no other thickness was tried."], "structure": {"cell": {"a": 3.992, "b": 9.892, "c": 3.663}, "sites": [["Sc", "4c", 0, 0.139, 0.25], ["Si", "4c", 0, 0.4193, 0.25]], "relaxed_in": "r²SCAN", "starting_structure": "a calculated one from the Materials Project", "slab": {"atoms": 12, "thickness_A": 14.8, "surface_cell": {"a": 3.66, "b": 3.99, "gamma": 90.0}}}, "values": {"surface_energy_J_per_m2": 1.21, "work_function_eV": 2.57, "tensile_surface_stress_averaged_over_directions_N_per_m": 0.9, "outer_atoms_move_out_from_slab_middle_A": {"Sc": -0.12}}, "ground_state": {"method": "r²SCAN", "program": "dft", "energy_above_hull_meV_per_atom": 0, "magnetic_order": "none"}, "run_times": {"this_property": ["The learned potential PET-OMat, first guess at the structure, which DFT may not use (4 atoms): 9 s on 4 vCPUs (AMD EPYC).", "The learned potential PET-OMat, screening and relaxations of candidate slabs, 3 runs (at most 112 atoms): from 20 s (1 face) to 85 s (13 faces) on 16 vCPUs (AMD EPYC), summing to 2.2 min.", "r²SCAN relaxation in a fixed cell, 3 runs (cell with vacuum): from 30 s (12 atoms, 100 k-points, 4 steps) to 52 s (16 atoms, 70 k-points, 5 steps) on 16 vCPUs (Intel Xeon), summing to 2.0 min.", "r²SCAN single point, 3 runs (cell with vacuum): from 12 s (12 atoms, 210 k-points) to 19 s (16 atoms, 165 k-points) on 16 vCPUs (Intel Xeon), summing to 49 s.", "r²SCAN single point, 3 runs (4 atoms): from 8 s (2,940 k-points) to 14 s (2,970 k-points) on 4 vCPUs (AMD EPYC), summing to 32 s.", "Together these used 82 vCPU-minutes.", "These runs were for 3 cuts of its faces together."]}}